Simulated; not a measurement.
{"material": "amorphous Ge₃₂Te₆₈", "family": "infrared chalcogenide glasses", "design": {"base": "Te", "second": "Ge", "second_percent": 32, "third": null, "third_percent": 0, "fourth": null, "fourth_percent": 0}, "nominal_atomic_percent": {"Ge": 32.0, "Te": 68.0}, "method": "One cell of this glass, which learned potentials quenched from the melt and DFT then relaxed. One cell's values scatter about the glass's. The melts were cooled under a load, which was chosen to bring six trial glasses near their measured densities. So fast a quench leaves more disorder than a real glass has, and the composition may really crystallise or unmix. VASP then calculated the cells in r²SCAN+rVV10 at one k-point, without spin. A cell counts as relaxed if no force is over 0.15 eV/Å. A learned potential proposes how the ions follow a strain or a field, and directions in which it slides are pinned. That can leave one cell's modulus a fifth too high. The moduli are Voigt's averages, an upper bound. Neighbours are counted within 0.4 Å of the sum of their covalent radii but not across four-membered rings, and their means are over the atoms. The mean bond length averages each kind of bond's median. The formation energy is from the elements' crystals and molecules, whose runs had their own cutoff and k-meshes, with no correction. The electrons' responses are plain r²SCAN's. The spectrum is of independent electrons on a finer mesh, with the empty bands raised by HSE06's shift. Tauc's line is fitted where α is 100,000 to 400,000 per cm. The index is at 1550 nm, from that spectrum alone. The index leaves out the defects' absorption, below the Tauc gap or under 0.25 eV in r²SCAN. A nearly gapless cell's index can be a fifth from the others'.", "check_against_measurements": {"summary": "Against measurements on chalcogenide films and glasses, this method's mean error, and its root-mean-square error in a change, were: density 3% low and 4% (32 cases, and 1 with no value); Young's modulus 14% low and 20% (32 cases); index 7% high and 11% (18 cases); dielectric constant κ 4% high and 24% (8 cases, and 2 with no value); Tauc gap 22% low and 29% (27 cases). Over amorphous materials of all sorts, they were 1% high and 2% for 50 bond lengths, and 1% high and 13% for 53 coordination numbers. Between like materials the Tauc gap did no better than predicting no change. There were too few cases to judge dielectric constant κ. No formation energy or thermal conductivity was compared.", "properties": {"density": {"bar": "met", "least_change_taken_as_resolved": "10%"}, "Young's modulus": {"bar": "missed, with an error in a change of 20%, against a bar of 13% and 44% for predicting no change", "least_change_taken_as_resolved": "22%"}, "refractive index": {"bar": "missed, with an error in a change of 11%, against a bar of 3.5% and 22% for predicting no change", "least_change_taken_as_resolved": "13%"}, "mean bond length": {"bar": "missed, with an error in a change of 2.7% among films, against a bar of 2% and 22% for predicting no change", "least_change_taken_as_resolved": "4%"}, "mean coordination number": {"bar": "missed, with an error in a change of 13% (15% among films), against a bar of 10% and 69% for predicting no change", "least_change_taken_as_resolved": "17%"}}, "failed": {"Tauc gap, between like materials": "an error in a change of 29%, against a bar of 9% and 24% for predicting no change"}}, "atoms_in_the_cell": {"Ge": 32, "Te": 68}, "density_g_per_cm3": 5.535, "youngs_modulus_gpa": 21.646, "mean_coordination": 2.8, "mean_bond_length_angstrom": 2.717, "formation_energy_ev_per_atom": 0.061, "static_dielectric_constant": 33.319, "refractive_index": 5.013, "tauc_gap_ev": 0.426, "bulk_modulus_gpa": 18.554, "shear_modulus_gpa": 8.29, "electronic_dielectric_constant": 20.893, "hse06_gap_between_levels_at_gamma_ev": 0.616, "failures": [], "structure_from_the_learned_potential": {"cubic_cell_side_angstrom": 14.758, "positions_angstrom": {"Ge": [[3.032, 8.886, 7.279], [12.321, 4.454, 5.964], [7.105, 0.462, 10.448], [5.902, 3.177, 3.284], [2.27, 0.992, 14.527], [2.073, 1.979, 7.604], [14.442, 7.326, 7.341], [7.479, 5.99, 1.264], [8.176, 13.125, 11.148], [3.031, 5.26, 5.899], [7.62, 4.451, 11.102], [13.185, 11.575, 13.862], [11.663, 11.3, 4.31], [6.598, 9.767, 1.013], [8.564, 12.636, 2.696], [5.214, 7.161, 12.738], [14.076, 7.909, 13.514], [13.412, 11.155, 1.533], [10.859, 1.033, 4.876], [5.697, 14.211, 14.459], [0.645, 13.357, 8.209], [0.271, 14.698, 11.694], [4.906, 6.029, 1.167], [8.016, 2.624, 6.599], [11.819, 14.222, 10.087], [8.242, 1.888, 2.264], [14.392, 4.003, 13.535], [9.404, 8.872, 3.433], [11.063, 7.07, 8.709], [10.381, 4.678, 13.903], [4.221, 13.415, 11.339], [9.719, 5.02, 2.944]], "Te": [[7.301, 4.629, 5.0], [8.44, 7.927, 8.102], [1.637, 9.685, 5.229], [7.534, 7.707, 13.935], [10.079, 5.504, 11.408], [8.808, 11.764, 9.025], [11.233, 6.249, 0.993], [10.408, 14.032, 12.348], [4.471, 1.593, 0.982], [8.95, 2.259, 10.321], [12.268, 8.897, 10.196], [8.016, 3.684, 14.589], [0.404, 10.201, 12.856], [13.449, 14.123, 14.096], [12.419, 8.936, 7.061], [4.802, 7.146, 6.625], [4.403, 4.344, 10.089], [0.328, 1.51, 1.427], [13.454, 5.068, 8.249], [2.739, 11.108, 10.416], [8.253, 5.096, 8.506], [2.468, 13.323, 13.441], [11.505, 8.226, 12.909], [11.871, 13.092, 2.352], [0.566, 4.457, 1.13], [14.737, 5.984, 11.879], [6.729, 8.352, 3.411], [5.064, 2.193, 7.348], [5.835, 12.41, 2.537], [5.482, 1.22, 12.323], [1.321, 8.206, 9.153], [13.298, 12.234, 6.097], [1.528, 2.485, 12.454], [1.879, 2.18, 4.832], [4.403, 10.912, 8.219], [3.826, 8.481, 1.254], [3.638, 4.792, 3.093], [0.871, 6.816, 5.051], [5.258, 10.643, 4.562], [2.926, 12.437, 5.718], [9.301, 10.858, 5.271], [3.658, 9.174, 13.334], [14.085, 1.015, 7.693], [10.91, 11.136, 12.705], [1.909, 4.447, 8.732], [7.55, 9.303, 10.45], [2.329, 0.152, 9.701], [10.995, 6.407, 4.883], [4.121, 5.027, 13.667], [4.82, 1.117, 4.719], [13.753, 12.464, 10.191], [10.175, 14.132, 8.087], [0.202, 7.453, 1.115], [10.813, 2.597, 7.005], [9.329, 10.426, 1.212], [12.713, 9.188, 3.104], [6.597, 11.679, 12.561], [5.945, 14.444, 8.227], [10.937, 2.477, 2.652], [8.336, 14.522, 0.565], [13.096, 1.729, 10.391], [1.746, 13.606, 3.381], [5.255, 7.084, 10.145], [8.266, 0.349, 4.879], [13.479, 14.731, 4.85], [12.101, 2.688, 13.625], [1.259, 11.397, 1.817], [13.999, 3.407, 4.288]]}}, "structure_relaxed_by_dft": {"cubic_cell_side_angstrom": 14.889, "positions_angstrom": {"Ge": [[3.054, 9.112, 7.381], [12.582, 4.399, 6.09], [7.367, 0.552, 10.578], [5.816, 3.156, 3.08], [2.383, 1.016, 14.555], [2.301, 2.078, 7.79], [14.667, 7.329, 7.464], [7.348, 6.375, 1.534], [8.224, 13.19, 11.072], [3.241, 5.36, 6.133], [7.479, 4.251, 10.992], [13.223, 11.641, 13.976], [11.594, 11.441, 4.281], [6.368, 9.781, 1.459], [8.515, 12.863, 2.502], [5.223, 7.335, 12.923], [14.482, 7.962, 13.674], [13.412, 11.422, 1.555], [11.039, 1.1, 4.841], [5.822, 14.368, 14.611], [0.491, 13.375, 8.096], [0.246, 14.568, 11.705], [4.809, 6.292, 1.255], [8.143, 2.567, 6.307], [11.955, 14.024, 10.109], [8.342, 1.939, 2.102], [14.551, 4.109, 13.602], [9.416, 8.96, 3.314], [11.129, 6.073, 9.881], [10.143, 4.738, 14.087], [4.349, 13.5, 11.478], [10.308, 4.919, 3.15]], "Te": [[7.897, 4.589, 4.432], [9.209, 7.384, 8.41], [1.81, 9.724, 5.151], [7.347, 8.101, 14.258], [9.23, 6.112, 11.987], [8.715, 11.988, 8.78], [10.902, 6.444, 1.045], [10.5, 13.847, 12.338], [4.621, 1.804, 0.799], [9.284, 2.266, 10.726], [12.276, 8.511, 10.178], [7.886, 3.645, 14.805], [0.501, 10.384, 13.152], [13.476, 14.198, 14.006], [12.505, 8.777, 7.264], [4.859, 7.345, 6.927], [4.418, 4.03, 10.273], [0.472, 1.45, 1.384], [13.747, 5.009, 8.359], [2.712, 11.228, 10.591], [7.657, 5.132, 8.341], [2.751, 13.413, 13.688], [11.904, 8.134, 13.275], [11.609, 13.218, 2.307], [0.661, 4.356, 1.126], [0.356, 6.094, 12.014], [6.709, 8.313, 3.614], [5.053, 2.651, 7.757], [5.633, 12.383, 2.427], [5.583, 1.129, 12.373], [1.296, 8.518, 9.254], [13.465, 12.258, 5.889], [1.386, 2.398, 12.472], [2.13, 2.171, 5.111], [4.4, 11.107, 8.395], [3.695, 8.793, 1.298], [3.645, 4.936, 3.196], [1.059, 6.85, 5.169], [5.582, 11.984, 5.147], [2.822, 12.586, 5.723], [9.297, 10.843, 5.275], [3.63, 9.384, 13.455], [13.995, 0.832, 7.614], [11.018, 10.998, 12.747], [1.963, 4.502, 8.917], [7.659, 9.182, 10.232], [2.412, 0.004, 9.451], [11.381, 6.471, 5.042], [4.031, 5.264, 13.863], [4.95, 1.346, 4.927], [13.902, 12.293, 10.128], [10.399, 14.117, 8.011], [0.266, 7.385, 1.182], [10.806, 2.659, 7.062], [9.029, 10.583, 1.095], [12.692, 9.38, 3.035], [6.527, 11.878, 12.512], [6.274, 0.111, 8.249], [11.1, 2.466, 2.469], [8.509, 14.697, 0.412], [13.281, 1.387, 10.426], [1.859, 13.879, 3.375], [5.475, 7.441, 10.333], [8.548, 0.213, 4.915], [13.658, 14.854, 4.827], [12.053, 3.152, 13.235], [1.164, 11.763, 1.751], [14.171, 3.308, 4.403]]}}, "run_times": ["melt and quench on a learned NEP in LAMMPS, and an anneal on PET-MAD-S 1.6, 6 runs (100 atoms): 1,688 to 1,781 s each on 4 vCPUs (AMD EPYC).", "r²SCAN+rVV10 relaxation in VASP, 6 runs (100 atoms): 797 to 2,290 s each on 16 vCPUs (AMD EPYC, Intel Xeon).", "r²SCAN response to a field in VASP, with no result, 2 runs: 4,259 to 9,806 s each on 16 vCPUs (AMD EPYC, Intel Xeon).", "r²SCAN+rVV10 elastic constants in VASP, 6 runs (100 atoms): 822 to 1,827 s each on 16 vCPUs (AMD EPYC, Intel Xeon).", "HSE06 levels in VASP, 4 runs (100 atoms): 143 to 244 s each on 16 vCPUs (AMD EPYC, Intel Xeon).", "r²SCAN optical spectrum in VASP, 4 runs (100 atoms): 367 to 721 s each on 16 vCPUs (AMD EPYC, Intel Xeon).", "r²SCAN response to a field in VASP, 2 runs (100 atoms): 1,890 to 2,970 s each on 16 vCPUs (AMD EPYC, Intel Xeon).", "r²SCAN+rVV10 force constants in VASP, 2 runs (100 atoms): 653 to 911 s each on 16 vCPUs (AMD EPYC, Intel Xeon)."]}